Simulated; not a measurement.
{"formula": "Al3(PO4)2F3·7H2O", "space_group": "P-1", "property": "effective masses", "method": {"name": "r²SCAN+rVV10 without spin–orbit coupling or phonons, as the bare bands' conductivity masses, averaged over each edge's carriers at 300 K", "program": "The DFT code and BoltzTraP2 26.3.1", "known_error": "We have no test on bands as narrow as its holes', whose masses depend strongly on the functional, and whose real carriers often hop as small polarons, while in our tests the electrons' masses of 12 semiconductors were 8% off HSE06's."}, "notes": ["A carrier's mass is the harmonic mean over directions.", "The distance to the next band is the least at one k-point, among the states within 0.1 eV of the edge.", "A density-of-states mass gives the effective density of states at 300 K, and can lie under the conductivity mass where a band isn't parabolic.", "Values are capped at 50 mₑ. A heavier mass is only rough, and the interpolation's noise can make it far too light.", "Coordinates of k are in the reciprocal axes of the conventional cell.", "The remaining notes are on the crystal's structure and ground state.", "The gap in r²SCAN+rVV10 is typically 20 to 30% too narrow, by our tests."], "values": {"electron_mass_mₑ": 0.56, "electron_masses_by_direction_mₑ": {"at 18° from [110]": 0.54, "at 16° from [1−10]": 0.55, "at 10° from c": 0.57}, "electron_mass_within_layers_mₑ": 0.56, "electron_density_of_states_mass_mₑ": 0.55, "effective_density_of_conduction_states_at_300_K_per_cm3": 1e+19, "conduction_bottom_at": "Γ", "distance_to_the_next_conduction_band_eV": 1.53, "hole_mass_mₑ": 18, "hole_masses_by_direction_mₑ": {"along [10−1]": 6.3, "at 25° from [1−11]": "over 50", "at 15° from the normal to the ac plane": "over 50"}, "hole_mass_within_layers_mₑ": 12, "hole_density_of_states_mass_mₑ": 15, "effective_density_of_valence_states_at_300_K_per_cm3": 1.4e+21, "valence_top_at": "near k = (−0.33, 0.46, 0.25)", "distance_to_the_next_valence_band_eV": 0.04}, "structure": {"cell": {"a": 6.973, "b": 9.216, "c": 10.093, "alpha": 95.82, "beta": 98, "gamma": 100.45}, "sites": [["Al", "2i", 0.1204, 0.1856, 0.3503], ["Al", "2i", 0.206, 0.7266, 0.125], ["Al", "2i", 0.3217, 0.0545, 0.7948], ["H", "2i", 0.1215, 0.4095, 0.0206], ["H", "2i", 0.1388, 0.2515, 0.9513], ["H", "2i", 0.1597, 0.4602, 0.41], ["H", "2i", 0.1449, 0.4356, 0.2523], ["H", "2i", 0.1874, 0.6581, 0.5474], ["H", "2i", 0.2988, 0.6043, 0.8995], ["H", "2i", 0.2957, 0.3812, 0.7832], ["H", "2i", 0.2952, 0.5527, 0.6352], ["H", "2i", 0.3105, 0.9952, 0.5354], ["H", "2i", 0.3238, 0.779, 0.907], ["H", "2i", 0.3679, 0.2534, 0.57], ["H", "2i", 0.4744, 0.9185, 0.6112], ["H", "2i", 0.5019, 0.3222, 0.4652], ["H", "2i", 0.4907, 0.5253, 0.19], ["P", "2i", 0.0349, 0.8358, 0.3722], ["P", "2i", 0.3042, 0.0713, 0.1021], ["O", "2i", 0.0159, 0.7763, 0.5076], ["O", "2i", 0.0695, 0.3367, 0.9402], ["O", "2i", 0.1015, 0.3884, 0.3286], ["O", "2i", 0.1484, 0.999, 0.3997], ["O", "2i", 0.151, 0.7391, 0.2984], ["O", "2i", 0.1843, 0.9161, 0.1001], ["O", "2i", 0.1747, 0.1735, 0.705], ["O", "2i", 0.2533, 0.1842, 0.2066], ["O", "2i", 0.2574, 0.6913, 0.9436], ["O", "2i", 0.2664, 0.1241, 0.9622], ["O", "2i", 0.2816, 0.5904, 0.5473], ["O", "2i", 0.3731, 0.2581, 0.4749], ["O", "2i", 0.3712, 0.4817, 0.7858], ["O", "2i", 0.4002, 0.9969, 0.6213], ["O", "2i", 0.4723, 0.9277, 0.8635], ["F", "2i", 0.1126, 0.8962, 0.7599], ["F", "2i", 0.2367, 0.5362, 0.1387], ["F", "2i", 0.4714, 0.7858, 0.1863]], "relaxed_in": "r²SCAN+rVV10", "starting_structure": "a measured one, of the deuterated compound, from the Crystallography Open Database"}, "ground_state": {"method": "r²SCAN+rVV10", "program": "dft", "energy_above_hull_meV_per_atom": 1, "magnetic_order": "none"}, "notes_on_the_results": {"notes": ["Holes, whose edge lies at a point near k = (−0.33, 0.46, 0.25): 6.33 mₑ along [10−1], 140 at 25° from [1−11] and 210 at 15° from the normal to the ac plane, with a harmonic mean of 17.6. Within the layers the mass runs from 6.33 mₑ along [10−1] to 140 at 22° from [101], with a harmonic mean of 12.1, or 11.2 with the heavier counted as 50. Their density-of-states mass, with all bands and valleys, is 14.9 mₑ. At the edge's own wavevector, the next band lies 0.13 eV lower. Among the states within 0.1 eV of the edge, that vertical distance falls to about 0.04 eV."]}, "run_times": {"this_property": ["r²SCAN+rVV10 single point with band energies, 6 runs (74 atoms, 16 k-points): from 12 s (bands at 1 k-point) to 2.0 min (bands at 306 k-points) on 16 vCPUs (AMD EPYC), summing to 7.3 min.", "BoltzTraP2, band interpolation and Boltzmann transport (74 atoms, 8 bands, 544 irreducible k-points): 5 s on 4 vCPUs (Intel Xeon).", "Together these used 2.0 vCPU-hours."]}}